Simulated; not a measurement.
{"material": "amorphous Al₀.₈Hf₀.₂O₁.₆ on monolayer MoSe₂", "family": "amorphous insulators on monolayer channels", "design": {"channel": "MoSe2", "host": "Al", "guest": "Hf", "share": 0.2, "nitrogen": 0}, "what": "one cell of amorphous Al₀.₈Hf₀.₂O₁.₆", "formula": "Al36Hf9O72", "method": "Quenched from the melt with the learned potential PET-MAD, which also gave the vibrations, and relaxed with its cell in r²SCAN (our DFT code). The gap with vibrations is from one snapshot, so its difference from the gap at rest is noisy. A gap is at Γ. It passes over one filled level for every 20 anions, and up to as many empty ones that are spread over fewer than ten atoms. Our DFT code is version 0.2.0, and VASP is version 6.6.1, in our patched build r10. PET-MAD gives forces in two ways, as the gradient of its energy and by a quicker direct prediction, which needn't agree with it. This cell was quenched with the gradient, and the glasses in the method's own check against measurements with the direct forces. The optical permittivity is from r²SCAN in VASP.", "check_against_measurements": {"summary": "This method failed its check, against 20 barriers for holes by photoemission on MoS₂ and WS₂ of one or more layers. A change of insulator was 1.31 eV off (root mean square), where 0.5 was allowed and predicting no change gives 1.28. The values were 1.0 eV off, and the worst, one each of TiO₂ and ZnO, 2.5 eV. Three changes of channel on silica were 0.95 eV off, against 0.57. Six conduction edges by internal photoemission were from 0.4 eV too low to 1.4 eV too high. These figures are from before hydrogen was tethered to the anions in the melt. The channel's gap, which the barrier for electrons subtracts, is unchecked, as are the density, the permittivity and the bonds.", "properties": {}}, "caveats": ["By our own rule, a cell is partly crystallised if its cations' strongest Bragg peak is over half a perfect crystal's. Glassy ones have 0.15 to 0.4 of it, and some lie between.", "The hybrid's gaps of these glasses can miss those of real films by about 2 eV either way. Silica's is 9.9 eV against a measured 8.9 (Afanas'ev and Stesmans, 2000)."], "quench_ps": 13.8, "partly_crystallised": false, "density_g_cm3": 4.736, "optical_permittivity_zz": 3.08, "gap_ev": {"r2scan": 4.485, "hse06": 5.597, "dielectric_dependent_pbe0": 7.099, "dielectric_dependent_pbe0_with_vibrations": 6.89}, "cations": {"Al": {"anions_around": 4.722, "median_bond_angstrom": 1.821}, "Hf": {"anions_around": 6.222, "median_bond_angstrom": 2.104}}, "largest_force_left_ev_angstrom": 0.033, "structure_from_learned_potential": {"lattice_angstrom": [[10.962, 0.0, 0.0], [0.0, 10.962, 0.0], [0.0, 0.0, 10.962]], "sites_fractional": [["O", 0.6302, 0.1126, 0.7232], ["O", 0.9949, 0.2286, 0.1009], ["O", 0.4297, 0.8936, 0.9926], ["O", 0.7649, 0.673, 0.2182], ["O", 0.6524, 0.4471, 0.3349], ["O", 0.5945, 0.2546, 0.1214], ["O", 0.013, 0.4378, 0.663], ["Al", 0.9099, 0.8153, 0.6511], ["O", 0.1205, 0.7505, 0.3824], ["O", 0.9314, 0.9469, 0.7427], ["O", 0.5615, 0.0918, 0.9545], ["O", 0.6434, 0.51, 0.087], ["O", 0.9614, 0.251, 0.79], ["O", 0.8135, 0.0202, 0.3473], ["Al", 0.9216, 0.6548, 0.8381], ["O", 0.5069, 0.716, 0.2159], ["Al", 0.4182, 0.6745, 0.7096], ["Al", 0.1902, 0.721, 0.885], ["O", 0.2631, 0.5562, 0.307], ["Hf", 0.0494, 0.9197, 0.3856], ["O", 0.9182, 0.9164, 0.0587], ["Al", 0.0731, 0.278, 0.6681], ["Hf", 0.0625, 0.5667, 0.3575], ["Al", 0.2915, 0.1864, 0.6288], ["Al", 0.5884, 0.9249, 0.9917], ["O", 0.0328, 0.3857, 0.325], ["Al", 0.4142, 0.7175, 0.9906], ["O", 0.0694, 0.0947, 0.9278], ["O", 0.918, 0.8337, 0.4935], ["Al", 0.3398, 0.9248, 0.8589], ["Al", 0.9318, 0.193, 0.9442], ["Al", 0.8915, 0.3904, 0.7604], ["O", 0.5758, 0.7265, 0.9856], ["O", 0.6825, 0.8863, 0.8665], ["Hf", 0.9329, 0.7451, 0.0911], ["Hf", 0.1652, 0.1326, 0.1793], ["Al", 0.1083, 0.5675, 0.6651], ["O", 0.0181, 0.6974, 0.7024], ["O", 0.8004, 0.7098, 0.7261], ["O", 0.0375, 0.7084, 0.9386], ["Al", 0.7592, 0.9963, 0.777], ["O", 0.9065, 0.8385, 0.2647], ["Al", 0.6251, 0.4814, 0.7106], ["O", 0.7316, 0.9026, 0.6271], ["O", 0.1936, 0.3264, 0.8065], ["Al", 0.8319, 0.7384, 0.3701], ["O", 0.6837, 0.7678, 0.4373], ["O", 0.216, 0.5781, 0.7886], ["O", 0.4677, 0.6121, 0.4496], ["Al", 0.675, 0.7152, 0.8545], ["Al", 0.5075, 0.7535, 0.3706], ["Al", 0.2001, 0.1851, 0.8874], ["Al", 0.7733, 0.4782, 0.9775], ["O", 0.2588, 0.73, 0.0427], ["O", 0.659, 0.5571, 0.5735], ["O", 0.5679, 0.7288, 0.7177], ["O", 0.3995, 0.3736, 0.154], ["Al", 0.4994, 0.4454, 0.0515], ["O", 0.8228, 0.2642, 0.3066], ["O", 0.1728, 0.565, 0.5188], ["Al", 0.3042, 0.6453, 0.4554], ["Al", 0.321, 0.4014, 0.2871], ["O", 0.4044, 0.2462, 0.7256], ["O", 0.1816, 0.8855, 0.8363], ["O", 0.8965, 0.599, 0.4049], ["O", 0.8076, 0.6827, 0.9662], ["Al", 0.735, 0.5121, 0.2246], ["Al", 0.0734, 0.9984, 0.7984], ["O", 0.3832, 0.1184, 0.5138], ["O", 0.3316, 0.7427, 0.5941], ["O", 0.9034, 0.4993, 0.8725], ["O", 0.5909, 0.1421, 0.3669], ["O", 0.1785, 0.9619, 0.5056], ["Hf", 0.4186, 0.1931, 0.0646], ["O", 0.0404, 0.1188, 0.3405], ["Al", 0.107, 0.2635, 0.4182], ["O", 0.358, 0.7508, 0.8378], ["Al", 0.6791, 0.7197, 0.6024], ["O", 0.2334, 0.2375, 0.0391], ["O", 0.674, 0.8883, 0.1303], ["Hf", 0.3462, 0.4251, 0.8295], ["O", 0.1497, 0.931, 0.2202], ["O", 0.7421, 0.3619, 0.7099], ["O", 0.4047, 0.5503, 0.97], ["Hf", 0.2235, 0.7606, 0.2203], ["O", 0.3415, 0.0873, 0.1831], ["Al", 0.4831, 0.2298, 0.4503], ["O", 0.4705, 0.3339, 0.9319], ["O", 0.863, 0.4623, 0.1401], ["Al", 0.4804, 0.1162, 0.7935], ["O", 0.3411, 0.7884, 0.368], ["Al", 0.6981, 0.1801, 0.0011], ["O", 0.7883, 0.3121, 0.9653], ["O", 0.1641, 0.1182, 0.7166], ["O", 0.6669, 0.5407, 0.8519], ["O", 0.9852, 0.2329, 0.5277], ["O", 0.2228, 0.2671, 0.2998], ["O", 0.77, 0.1383, 0.5373], ["Al", 0.6867, 0.2341, 0.6328], ["Al", 0.5595, 0.4719, 0.4587], ["Al", 0.639, 0.7275, 0.1326], ["Al", 0.6826, 0.2036, 0.2478], ["O", 0.4548, 0.511, 0.7083], ["Al", 0.8171, 0.9645, 0.1768], ["O", 0.5131, 0.9068, 0.4491], ["O", 0.8045, 0.0977, 0.899], ["Hf", 0.3503, 0.9238, 0.5381], ["O", 0.3405, 0.0945, 0.8984], ["O", 0.1981, 0.2908, 0.5537], ["O", 0.7579, 0.1087, 0.1367], ["Hf", 0.6809, 0.9848, 0.4698], ["Al", 0.9323, 0.3327, 0.2048], ["O", 0.0678, 0.6535, 0.1874], ["O", 0.424, 0.3724, 0.4058], ["Al", 0.8841, 0.1638, 0.4204], ["O", 0.407, 0.9775, 0.7156], ["O", 0.579, 0.3195, 0.5513]]}, "structure_after_r2scan": {"lattice_angstrom": [[11.472, -0.158, -0.353], [-0.158, 10.644, -0.113], [-0.353, -0.113, 10.725]], "sites_fractional": [["O", 0.6087, 0.1443, 0.7388], ["O", 0.9896, 0.2199, 0.0963], ["O", 0.4336, 0.8956, 1.0], ["O", 0.7311, 0.6761, 0.2557], ["O", 0.6508, 0.4225, 0.332], ["O", 0.5853, 0.2757, 0.1276], ["O", 0.0115, 0.4161, 0.6718], ["Al", 0.9325, 0.8044, 0.6508], ["O", 0.1238, 0.7376, 0.3788], ["O", 0.9637, 0.9373, 0.7386], ["O", 0.5615, 0.0945, 0.9694], ["O", 0.6479, 0.5297, 0.0951], ["O", 0.9714, 0.2314, 0.8085], ["O", 0.8111, 0.025, 0.361], ["Al", 0.9249, 0.6561, 0.844], ["O", 0.4897, 0.7161, 0.1808], ["Al", 0.4368, 0.6811, 0.7073], ["Al", 0.2018, 0.7139, 0.878], ["O", 0.2475, 0.5457, 0.2965], ["Hf", 0.0595, 0.9103, 0.3827], ["O", 0.9125, 0.9778, 0.0634], ["Al", 0.0763, 0.2606, 0.6753], ["Hf", 0.0505, 0.5569, 0.3465], ["Al", 0.2883, 0.171, 0.6219], ["Al", 0.5865, 0.9229, 0.0018], ["O", 0.031, 0.3691, 0.3248], ["Al", 0.4265, 0.7109, 0.0034], ["O", 0.0944, 0.0695, 0.9408], ["O", 0.9378, 0.8278, 0.4916], ["Al", 0.3564, 0.9211, 0.8525], ["Al", 0.9439, 0.1297, 0.9548], ["Al", 0.9012, 0.3754, 0.78], ["O", 0.5831, 0.7358, 0.9788], ["O", 0.6788, 0.9018, 0.8774], ["Hf", 0.9625, 0.7997, 0.0787], ["Hf", 0.1607, 0.116, 0.1639], ["Al", 0.1054, 0.5482, 0.6625], ["O", 0.0124, 0.6715, 0.7005], ["O", 0.8086, 0.7296, 0.7229], ["O", 0.0507, 0.7311, 0.9317], ["Al", 0.7141, 0.0219, 0.7812], ["O", 0.9016, 0.8422, 0.2547], ["Al", 0.6341, 0.4912, 0.703], ["O", 0.7065, 0.9347, 0.6372], ["O", 0.1984, 0.327, 0.8109], ["Al", 0.8339, 0.7461, 0.3708], ["O", 0.7127, 0.7951, 0.4539], ["O", 0.216, 0.5716, 0.7852], ["O", 0.4607, 0.6103, 0.4194], ["Al", 0.685, 0.7327, 0.8573], ["Al", 0.4771, 0.752, 0.3379], ["Al", 0.2069, 0.1842, 0.8894], ["Al", 0.7662, 0.4876, 0.9817], ["O", 0.2694, 0.7076, 0.0347], ["O", 0.6526, 0.5728, 0.5626], ["O", 0.5784, 0.7424, 0.7145], ["O", 0.4, 0.3704, 0.1544], ["Al", 0.5173, 0.4263, 0.0612], ["O", 0.825, 0.275, 0.3281], ["O", 0.1647, 0.5526, 0.5141], ["Al", 0.2943, 0.6354, 0.4479], ["Al", 0.3139, 0.3923, 0.279], ["O", 0.393, 0.2578, 0.7152], ["O", 0.2052, 0.8747, 0.8284], ["O", 0.8866, 0.5861, 0.3804], ["O", 0.8278, 0.7131, 0.9714], ["Al", 0.7549, 0.515, 0.2557], ["Al", 0.0988, 0.9823, 0.7948], ["O", 0.3833, 0.1168, 0.5056], ["O", 0.3433, 0.7317, 0.5831], ["O", 0.9028, 0.4998, 0.8892], ["O", 0.586, 0.1552, 0.371], ["O", 0.1917, 0.9596, 0.5034], ["Hf", 0.4123, 0.1814, 0.0815], ["O", 0.0618, 0.0957, 0.3219], ["Al", 0.1075, 0.243, 0.4103], ["O", 0.3734, 0.7415, 0.8381], ["Al", 0.6842, 0.7404, 0.6042], ["O", 0.2397, 0.2346, 0.0447], ["O", 0.6753, 0.8914, 0.1432], ["Hf", 0.3521, 0.4282, 0.8219], ["O", 0.1246, 0.8972, 0.185], ["O", 0.7591, 0.3798, 0.7025], ["O", 0.4246, 0.5369, 0.9728], ["Hf", 0.2108, 0.7316, 0.202], ["O", 0.3284, 0.0677, 0.1872], ["Al", 0.4794, 0.2337, 0.4577], ["O", 0.4656, 0.3132, 0.9279], ["O", 0.8497, 0.4485, 0.1481], ["Al", 0.4795, 0.1697, 0.8253], ["O", 0.3266, 0.7838, 0.3488], ["Al", 0.693, 0.1935, 0.0083], ["O", 0.7255, 0.3348, 0.9457], ["O", 0.1695, 0.112, 0.7218], ["O", 0.6817, 0.5617, 0.8469], ["O", 0.995, 0.1982, 0.5264], ["O", 0.217, 0.2613, 0.2927], ["O", 0.7568, 0.1514, 0.5528], ["Al", 0.6805, 0.2502, 0.643], ["Al", 0.555, 0.4781, 0.4485], ["Al", 0.6365, 0.7108, 0.1326], ["Al", 0.6719, 0.2508, 0.2689], ["O", 0.4653, 0.5159, 0.7083], ["Al", 0.8065, 0.986, 0.1876], ["O", 0.5117, 0.8945, 0.4295], ["O", 0.7945, 0.1131, 0.8989], ["Hf", 0.3582, 0.9194, 0.5256], ["O", 0.3467, 0.0977, 0.8978], ["O", 0.1925, 0.2772, 0.5531], ["O", 0.7502, 0.1377, 0.1534], ["Hf", 0.6714, 0.9874, 0.4635], ["Al", 0.9219, 0.3139, 0.2049], ["O", 0.0498, 0.645, 0.1735], ["O", 0.4214, 0.3728, 0.4022], ["Al", 0.8637, 0.1691, 0.445], ["O", 0.3991, 0.9699, 0.703], ["O", 0.5737, 0.337, 0.563]]}, "run_times": ["r²SCAN and HSE06 on the channel in our DFT code, 2 runs (3 to 12 atoms): 10 to 58 s each on 16 vCPUs (AMD EPYC).", "melt and quench of the film with PET-MAD, 16 runs (155 atoms): 2,540 to 5,944 s each on 4 vCPUs (AMD EPYC).", "relaxation of the sheet on the film with PET-MAD and D3, 16 runs (191 atoms): 430 to 1,486 s each on 4 vCPUs (AMD EPYC, Intel Xeon).", "r²SCAN+rVV10 relaxation of the stack in our DFT code, 16 runs (191 atoms): 97 to 291 s each on 16 vCPUs (AMD EPYC).", "melt, quench and vibrations of the glass with PET-MAD, on its energy's gradient, 6 runs (117 atoms): 4,605 to 6,360 s each on 4 vCPUs (AMD EPYC).", "r²SCAN relaxation of the glass in our DFT code, 6 runs (117 atoms): 74 to 332 s each on 16 vCPUs (AMD EPYC).", "levels of the glass in our DFT code, once with HSE06 and twice with dielectric-dependent PBE0, 6 runs (117 atoms): 200 to 386 s each on 16 vCPUs (AMD EPYC)."]}